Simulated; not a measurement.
{"formula": "Zr4Co3Rh", "space_group": "R-3m", "property": "Bader charges", "method": {"name": "r²SCAN, with Bader's analysis of the density", "program": "our DFT code", "known_error": "In our tests on over 100 crystals, our DFT code's and VASP's mean charges of an element differed by 0.01 e in the median, and by about 0.3 e at most, in perchlorates, where our DFT code's match a calculation with all the electrons."}, "notes": ["Sites are numbered by element in the order of the structure's list, and are given only where an element's atoms differ by 0.05 e or more.", "A Bader charge is not an oxidation state: in a salt it's usually smaller, and in an alloy it also counts how the atoms share the space.", "Our own script averages the atoms' charges, and gives any maximum of the density on a bond between two like atoms of a non-metal or metalloid to those atoms.", "Electrons between the atoms, as in an electride, count as an atom's unless the density has a maximum there.", "The remaining notes are on the crystal's structure and ground state.", "r²SCAN puts the magnetic metals Cr, Fe and Co too low in energy beside many of their compounds, so one that has been made can seem unstable, most of all where that element is among its competing phases.", "r²SCAN can give a metal moments that are too large, or that the real one lacks, and can choose the wrong order."], "structure": {"cell": {"a": 4.568, "c": 22.427}, "sites": [["Zr", "6c", 0, 0, 0.1233], ["Zr", "6c", 0, 0, 0.3731], ["Co", "3a", 0, 0, 0], ["Co", "6c", 0, 0, 0.2506], ["Rh", "3b", 0, 0, 0.5]], "relaxed_in": "r²SCAN", "starting_structure": "a calculated one from the Alexandria database"}, "values": {"mean_charges_e": {"Zr": 1.41, "Co": -1.23, "Rh": -1.95}, "charges_of_unlike_sites_e": {"Zr1": 1.45, "Zr2": 1.37, "Co1": -1.33, "Co2": -1.18}, "mean_basin_volumes_Å3": {"Zr": 14.2, "Co": 18.3, "Rh": 23.4}}, "ground_state": {"method": "r²SCAN", "program": "our DFT code", "energy_above_hull_meV_per_atom": 18, "magnetic_order": "ferromagnetic"}, "run_times": {"this_property": ["Our DFT code, r²SCAN single point with Bader charges (8 atoms, 864 k-points, spin-polarised): 34 s on 16 vCPUs (Intel Xeon)."]}}